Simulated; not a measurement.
{"material": "amorphous Ge₀.₉Ga₀.₁O₁.₉₅ on 4H-SiC", "family": "amorphous insulators on GaN and silicon carbide", "design": {"channel": "4H-SiC", "host": "Ge", "guest": "Ga", "share": 0.1, "nitrogen": 0}, "what": "one cell of amorphous Ge₀.₉Ga₀.₁O₁.₉₅", "formula": "Ga4Ge35O76", "method": "Quenched from the melt with the learned potential PET-MAD, which also gave the vibrations, and relaxed with its cell in r²SCAN (our DFT code). The gap with vibrations is from one snapshot, so its difference from the gap at rest is noisy. A gap is at Γ. It passes over one filled level for every 20 anions, and up to as many empty ones that are spread over fewer than ten atoms. The optical permittivity is from r²SCAN in VASP.", "check_against_measurements": {"summary": "Barriers for holes were compared with 18 photoemission values from three groups, mostly of simple oxides on GaN. A change of insulator within one group's values was 0.63 eV off, against 1.03 eV for predicting no change, but among the metal oxides alone it was hardly better than predicting no change. Barriers for electrons failed the same check (1.6 eV off, no better than no change), and oxynitrides, the interface's own dipole and the other properties are unchecked.", "properties": {"barrier for holes": {"bar": "missed, with an error in a change of 0.63 eV, where 0.5 was allowed and predicting no change gives 1.03", "least_change_taken_as_resolved": "0.65 eV"}}, "failed": {"barrier for electrons": "an error in a change of 1.63 eV, against a bar of 0.50 and 1.60 for predicting no change"}}, "known_limit": "Against 12 measured cases on GaN and SiC, ten of this method's conduction edges were within about 0.8 eV, as often high as low. MgO's was about 3 eV too low, and that of an oxide of Al and Ti 1.5 eV too high. So a change in the barrier for electrons between insulators was no better than predicting none.", "caveats": ["By our own rule, a cell is partly crystallised if its cations' strongest Bragg peak is over half a perfect crystal's. Glassy ones have 0.15 to 0.4 of it, and some lie between.", "The hybrid's gaps of these glasses can miss those of real films by about 2 eV either way. Silica's is 9.9 eV against a measured 8.9 (Afanas'ev and Stesmans, 2000), and MgO's barriers on GaN are 2.3 eV for holes and 0.1 for electrons, against a measured 1.2 and 2.8 (Supardan and colleagues, 2019)."], "quench_ps": 15.0, "partly_crystallised": false, "density_g_cm3": 3.582, "optical_permittivity_zz": 2.583, "gap_ev": {"r2scan": 3.32, "hse06": 4.505, "dielectric_dependent_pbe0": 6.708, "dielectric_dependent_pbe0_with_vibrations": 6.574}, "cations": {"Ga": {"anions_around": 3.75, "median_bond_angstrom": 1.825}, "Ge": {"anions_around": 4.029, "median_bond_angstrom": 1.749}}, "largest_force_left_ev_angstrom": 0.057, "structure_from_learned_potential": {"lattice_angstrom": [[12.279, 0.0, 0.0], [0.0, 12.279, 0.0], [0.0, 0.0, 12.279]], "sites_fractional": [["O", 0.8367, 0.4158, 0.2131], ["Ge", 0.0888, 0.8659, 0.8096], ["Ge", 0.3653, 0.3412, 0.6293], ["O", 0.7395, 0.1089, 0.9391], ["O", 0.8806, 0.7272, 0.9343], ["O", 0.9663, 0.8245, 0.3949], ["O", 0.0638, 0.5494, 0.675], ["Ge", 0.504, 0.4116, 0.1037], ["O", 0.0945, 0.166, 0.4227], ["O", 0.4604, 0.2928, 0.3371], ["O", 0.2728, 0.3888, 0.7257], ["O", 0.7619, 0.162, 0.5559], ["O", 0.6116, 0.3921, 0.1937], ["O", 0.7321, 0.7576, 0.7418], ["O", 0.444, 0.129, 0.8886], ["Ge", 0.7448, 0.4941, 0.516], ["O", 0.4141, 0.0869, 0.4358], ["O", 0.8487, 0.1887, 0.1301], ["O", 0.6059, 0.7073, 0.927], ["O", 0.1692, 0.9681, 0.3601], ["Ge", 0.7222, 0.9696, 0.9284], ["Ge", 0.8439, 0.1967, 0.9853], ["Ge", 0.2981, 0.5236, 0.22], ["O", 0.5995, 0.4916, 0.8276], ["Ge", 0.2045, 0.3147, 0.8255], ["O", 0.6348, 0.1229, 0.3561], ["Ge", 0.2375, 0.8699, 0.2831], ["Ge", 0.1205, 0.2048, 0.285], ["Ge", 0.0806, 0.7449, 0.4194], ["O", 0.6665, 0.5851, 0.6002], ["O", 0.5003, 0.2907, 0.0292], ["O", 0.5614, 0.7459, 0.316], ["O", 0.9865, 0.7911, 0.743], ["O", 0.1797, 0.045, 0.9677], ["O", 0.8985, 0.5155, 0.8275], ["Ga", 0.5897, 0.4833, 0.6863], ["O", 0.1176, 0.107, 0.182], ["O", 0.8689, 0.6706, 0.6254], ["O", 0.3828, 0.8716, 0.5825], ["Ge", 0.7465, 0.7371, 0.5763], ["O", 0.1104, 0.5906, 0.9113], ["Ge", 0.8851, 0.2839, 0.2294], ["O", 0.248, 0.9202, 0.1514], ["O", 0.4885, 0.0242, 0.6809], ["Ga", 0.8573, 0.4581, 0.9602], ["O", 0.4986, 0.7351, 0.7253], ["O", 0.0509, 0.9997, 0.787], ["O", 0.4284, 0.6766, 0.4887], ["Ge", 0.7662, 0.1349, 0.4137], ["Ge", 0.6023, 0.7859, 0.8112], ["Ge", 0.6638, 0.2467, 0.6132], ["Ga", 0.3889, 0.0571, 0.5762], ["O", 0.7588, 0.6679, 0.4426], ["O", 0.0403, 0.6164, 0.4589], ["O", 0.6854, 0.4475, 0.3967], ["Ge", 0.9661, 0.58, 0.5765], ["O", 0.2816, 0.4708, 0.3526], ["Ge", 0.9846, 0.7808, 0.0209], ["Ge", 0.6227, 0.5649, 0.9453], ["O", 0.836, 0.9267, 0.8524], ["O", 0.0245, 0.3013, 0.2501], ["O", 0.2514, 0.2539, 0.2832], ["O", 0.1611, 0.7491, 0.3019], ["O", 0.7168, 0.6061, 0.2277], ["O", 0.1623, 0.184, 0.7893], ["Ge", 0.4858, 0.7672, 0.5851], ["Ge", 0.4933, 0.1426, 0.7582], ["O", 0.0263, 0.6779, 0.107], ["O", 0.697, 0.9159, 0.0567], ["O", 0.0819, 0.3805, 0.8424], ["O", 0.6166, 0.2152, 0.7446], ["O", 0.7415, 0.5355, 0.0115], ["Ge", 0.388, 0.2145, 0.9896], ["O", 0.8314, 0.2445, 0.3556], ["Ge", 0.5155, 0.1821, 0.4066], ["O", 0.3785, 0.4186, 0.1681], ["Ge", 0.3271, 0.3365, 0.3692], ["O", 0.5476, 0.2385, 0.5337], ["O", 0.8067, 0.3208, 0.938], ["Ge", 0.9028, 0.9224, 0.4764], ["O", 0.9751, 0.1572, 0.944], ["O", 0.8843, 0.4726, 0.5262], ["O", 0.0139, 0.9873, 0.5432], ["O", 0.1881, 0.528, 0.1341], ["O", 0.6165, 0.8049, 0.5499], ["Ge", 0.2425, 0.8682, 0.6111], ["O", 0.0954, 0.8314, 0.9462], ["O", 0.233, 0.0144, 0.5753], ["Ge", 0.4279, 0.7194, 0.3493], ["O", 0.3436, 0.129, 0.0953], ["Ge", 0.2221, 0.0529, 0.1019], ["O", 0.164, 0.7896, 0.5284], ["O", 0.9341, 0.8852, 0.102], ["O", 0.3697, 0.6448, 0.2432], ["O", 0.7654, 0.8284, 0.2811], ["O", 0.3644, 0.8471, 0.342], ["Ge", 0.6978, 0.7118, 0.3198], ["Ge", 0.0376, 0.513, 0.8125], ["Ge", 0.8597, 0.7925, 0.8085], ["Ge", 0.1253, 0.0386, 0.4733], ["O", 0.3856, 0.2025, 0.6748], ["Ga", 0.7981, 0.8748, 0.1501], ["O", 0.3002, 0.3107, 0.507], ["O", 0.6982, 0.3863, 0.6183], ["O", 0.9805, 0.4553, 0.0471], ["O", 0.216, 0.8433, 0.7464], ["O", 0.8433, 0.0189, 0.3895], ["O", 0.6089, 0.9234, 0.8487], ["Ge", 0.7127, 0.4673, 0.2556], ["Ge", 0.0851, 0.1027, 0.8775], ["O", 0.5131, 0.5325, 0.0314], ["O", 0.8118, 0.87, 0.5683], ["Ge", 0.077, 0.5564, 0.0498], ["O", 0.284, 0.3015, 0.9442], ["O", 0.4674, 0.4361, 0.6206]]}, "structure_after_r2scan": {"lattice_angstrom": [[12.131, -0.105, -0.249], [-0.105, 12.826, 0.062], [-0.249, 0.062, 12.034]], "sites_fractional": [["O", 0.8357, 0.4085, 0.2112], ["Ge", 0.0943, 0.8739, 0.8208], ["Ge", 0.3619, 0.3347, 0.625], ["O", 0.7442, 0.1007, 0.9131], ["O", 0.8867, 0.7165, 0.9256], ["O", 0.9644, 0.8413, 0.3886], ["O", 0.0708, 0.5662, 0.6833], ["Ge", 0.4993, 0.4231, 0.1017], ["O", 0.1027, 0.1609, 0.4185], ["O", 0.4582, 0.2819, 0.3242], ["O", 0.264, 0.3792, 0.7133], ["O", 0.7636, 0.1681, 0.5581], ["O", 0.6049, 0.4081, 0.2008], ["O", 0.7307, 0.7605, 0.7365], ["O", 0.4551, 0.1376, 0.899], ["Ge", 0.7498, 0.4938, 0.5234], ["O", 0.4095, 0.0883, 0.437], ["O", 0.8283, 0.1926, 0.1188], ["O", 0.6228, 0.7013, 0.9291], ["O", 0.1957, 0.972, 0.3721], ["Ge", 0.7305, 0.9656, 0.9221], ["Ge", 0.8402, 0.1925, 0.9719], ["Ge", 0.2923, 0.5183, 0.2265], ["O", 0.5782, 0.4994, 0.821], ["Ge", 0.1965, 0.3121, 0.818], ["O", 0.6288, 0.1196, 0.3541], ["Ge", 0.2509, 0.8777, 0.2878], ["Ge", 0.1181, 0.2022, 0.2786], ["Ge", 0.0791, 0.7646, 0.4236], ["O", 0.6657, 0.5786, 0.5978], ["O", 0.4986, 0.3054, 0.0298], ["O", 0.5544, 0.6797, 0.3107], ["O", 0.9961, 0.8003, 0.7426], ["O", 0.1865, 0.0512, 0.966], ["O", 0.8967, 0.5087, 0.8179], ["Ga", 0.5871, 0.48, 0.6787], ["O", 0.1216, 0.1011, 0.1834], ["O", 0.8692, 0.6788, 0.6369], ["O", 0.3854, 0.8738, 0.5873], ["Ge", 0.747, 0.7426, 0.5747], ["O", 0.1109, 0.5816, 0.9226], ["Ge", 0.8735, 0.279, 0.2227], ["O", 0.2608, 0.9327, 0.1558], ["O", 0.4914, 0.0367, 0.688], ["Ga", 0.8511, 0.4441, 0.9462], ["O", 0.4975, 0.7336, 0.7266], ["O", 0.0492, 0.9995, 0.7923], ["O", 0.4136, 0.6808, 0.4922], ["Ge", 0.7623, 0.1345, 0.4147], ["Ge", 0.606, 0.7808, 0.8136], ["Ge", 0.6673, 0.251, 0.6128], ["Ga", 0.3877, 0.0748, 0.5825], ["O", 0.7646, 0.6752, 0.4453], ["O", 0.0358, 0.6409, 0.463], ["O", 0.6959, 0.4527, 0.3966], ["Ge", 0.9692, 0.5984, 0.583], ["O", 0.3043, 0.4636, 0.3613], ["Ge", 0.9866, 0.7672, 0.0246], ["Ge", 0.621, 0.563, 0.9411], ["O", 0.8436, 0.9138, 0.8566], ["O", 0.0161, 0.2876, 0.2396], ["O", 0.2408, 0.2694, 0.2683], ["O", 0.1625, 0.7688, 0.3088], ["O", 0.7432, 0.6052, 0.2278], ["O", 0.1436, 0.1888, 0.783], ["Ge", 0.4804, 0.769, 0.585], ["Ge", 0.5008, 0.1499, 0.7661], ["O", 0.0261, 0.6653, 0.1113], ["O", 0.708, 0.9332, 0.0592], ["O", 0.081, 0.3839, 0.8373], ["O", 0.6211, 0.2251, 0.747], ["O", 0.7379, 0.5141, 0.0051], ["Ge", 0.391, 0.22, 0.9929], ["O", 0.8265, 0.2389, 0.3521], ["Ge", 0.512, 0.1784, 0.4025], ["O", 0.3704, 0.4287, 0.1573], ["Ge", 0.3306, 0.3304, 0.363], ["O", 0.5474, 0.2383, 0.5301], ["O", 0.8105, 0.31, 0.9124], ["Ge", 0.9015, 0.9283, 0.4767], ["O", 0.9762, 0.15, 0.9543], ["O", 0.892, 0.4884, 0.5358], ["O", 0.0166, 0.9938, 0.5414], ["O", 0.165, 0.5072, 0.1605], ["O", 0.6118, 0.7976, 0.5409], ["Ge", 0.2481, 0.8798, 0.6234], ["O", 0.097, 0.8306, 0.9584], ["O", 0.2374, 0.0209, 0.5876], ["Ge", 0.4226, 0.709, 0.3476], ["O", 0.3495, 0.1384, 0.1021], ["Ge", 0.23, 0.0584, 0.1049], ["O", 0.1552, 0.8087, 0.543], ["O", 0.9344, 0.8584, 0.1136], ["O", 0.3395, 0.6457, 0.2467], ["O", 0.7333, 0.8248, 0.2754], ["O", 0.3843, 0.8401, 0.3308], ["Ge", 0.6964, 0.7005, 0.3168], ["Ge", 0.0387, 0.5129, 0.8144], ["Ge", 0.8666, 0.7886, 0.8015], ["Ge", 0.1319, 0.0395, 0.474], ["O", 0.3865, 0.2051, 0.6809], ["Ga", 0.7966, 0.8657, 0.1531], ["O", 0.3022, 0.2918, 0.4992], ["O", 0.7014, 0.3862, 0.6194], ["O", 0.9719, 0.4467, 0.0435], ["O", 0.225, 0.8603, 0.7627], ["O", 0.8334, 0.0207, 0.3915], ["O", 0.6118, 0.9123, 0.8483], ["Ge", 0.7209, 0.4723, 0.2538], ["Ge", 0.0821, 0.1041, 0.8779], ["O", 0.5113, 0.5399, 0.0292], ["O", 0.8146, 0.8702, 0.5686], ["Ge", 0.0676, 0.5455, 0.0583], ["O", 0.2819, 0.2947, 0.9378], ["O", 0.4645, 0.426, 0.6114]]}, "run_times": ["r²SCAN and HSE06 on the channel's crystal in our DFT code (8 atoms): 8 s on 16 vCPUs (Intel Xeon).", "melt, quench and vibrations of the glass with PET-MAD, 6 runs (115 atoms): 2,161 to 2,364 s each on 4 vCPUs (AMD EPYC).", "r²SCAN relaxation of the glass in our DFT code, 6 runs (115 atoms): 174 to 769 s each on 16 vCPUs (AMD EPYC, Intel Xeon).", "levels of the glass in our DFT code, once with HSE06 and twice with dielectric-dependent PBE0, 6 runs (115 atoms): 509 to 985 s each on 16 vCPUs (AMD EPYC, Intel Xeon).", "melt and quench of the insulator on the channel with PET-MAD, 10 runs (289 atoms): 1,034 to 2,108 s each on 16 vCPUs (AMD EPYC, Intel Xeon).", "r²SCAN relaxation of the stack in our DFT code, 10 runs (385 atoms): 196 to 466 s each on 16 vCPUs (AMD EPYC, Intel Xeon)."]}